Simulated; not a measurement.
{"material": "amorphous Zn₇₄Al₁₈Sn₈ oxide", "nominal_atomic_percent": {"Al": 8.29, "O": 53.92, "Sn": 3.69, "Zn": 34.1}, "how_its_cells_were_made": "The learned potential PET-MAD-S 1.6 cooled 6 melts of about 100 atoms (starting temperature 3000 to 3500 K) at 65 to 200 K/ps, with its pressure corrected to DFT's, to 45% of their starting temperature, and then to 300 K in a few ps. VASP, in r²SCAN+rVV10 without spin, then relaxed each glass's atoms and volume at 0 K. Springs kept the hot anions from pairing. So fast a quench leaves more disorder than a real glass has, and the composition may really crystallise or unmix.", "cells": 6, "density": {"method": "The volume that VASP's r²SCAN+rVV10 gave after the learned potential's quench.", "known_error": "It was 4% from the measured density (root mean square) in 45 oxide glasses and dense films.", "g_per_cm3": 5.07}, "thermal_conductivity": {"method": "Calculated by the harmonic theory of Allen and Feldman, in r²SCAN+rVV10 without spin, by our plane-wave PAW DFT code. That relaxed each cell's atoms again at its volume, to 0.003 eV/Å, and found its force constants by perturbation theory, at 500 eV and Γ. They were interpolated to 4×4×4 wavevectors, with the long-ranged forces of the Born charges. A mode's diffusivity sums its couplings to the others by the heat flux, and we gave that sum's delta function a Gaussian's standard deviation of 1 to 1.1 meV, which is four spacings of the lower half of the modes. The modes have Bose–Einstein statistics, and the structure is frozen at every temperature. Anharmonicity, the long free paths of sound waves, any electrons' heat and a film's interfaces are left out.", "known_error": "It usually reads low, and it failed its check on films. For about 55 bulk oxide glasses at room temperature, it gave a median 0.8 of the measured value, and 0.65 to 1.1 for eight in ten. About a quarter of those were measured as diffusivities, which we multiplied by our own heat capacities. For 19 oxide and nitride films the median was 0.8 too, but that range was 0.5 to 1.6, and it predicted the changes between one laboratory's films no better than assuming none. In–Zn and In–Ga–Zn oxides read 0.45 to 0.75, and no oxide of Hf or Zr could be checked. Other temperatures are nearly unchecked, and the cold values can be much lower still, as Si₃N₄'s was at 100 K.", "numerical_tests": "In tests on three to fourteen oxide cells each, other k-points, a higher cutoff or HSE06 moved the value at 300 K by under 2%. Twice the atoms moved Al₂O₃'s by 2%, and SiO₂'s by −1 ± 8%. VASP's force constants, with our own sum, agreed within 3% in two cells.", "at_300_k_w_per_m_k": 0.73, "its_standard_error_over_the_cells": 0.01, "by_cell_at_300_k_w_per_m_k": {"1": 0.773, "2": 0.704, "3": 0.716, "4": 0.71, "5": 0.708, "6": 0.766}, "thermal_diffusivity_at_300_k_mm2_per_s": 0.281, "by_temperature_w_per_m_k": {"100 K": 0.425, "150 K": 0.55, "200 K": 0.633, "250 K": 0.69, "300 K": 0.73, "400 K": 0.778, "500 K": 0.805, "600 K": 0.821}}, "minimum_thermal_conductivity": {"method": "Cahill and Pohl's formula, for comparison, with the speeds of sound from Voigt's averages of VASP's r²SCAN+rVV10 elastic constants. For those a learned potential proposed how the ions follow a strain.", "known_error": "For about 75 oxides and nitrides, the value at 300 K was a median 1.0 times the measured one, and 0.7 to 1.6 for eight in ten. Such cells' Young's moduli average about a fifth under the measured ones, so the speeds are probably a tenth low.", "longitudinal_and_transverse_speeds_km_per_s": [5.29, 2.7], "at_300_k_w_per_m_k": 0.98, "at_high_temperature_w_per_m_k": 1.1}, "thermodynamics": {"method": "Our harmonic sums over the same r²SCAN+rVV10 modes of our DFT code, at constant volume.", "known_error": "They weren't checked against measurements. They leave out anharmonicity, expansion, the glass transition and the configurational entropy.", "heat_capacity_j_per_g_k": {"100 K": 0.232, "150 K": 0.333, "200 K": 0.411, "250 K": 0.469, "300 K": 0.511, "400 K": 0.566, "500 K": 0.597, "600 K": 0.616}, "vibrational_entropy_at_300_k_j_per_k_and_mole_of_atoms": 21.5, "zero_point_energy_mev_per_atom": 65.2}, "vibrations": {"method": "Our sums over the same harmonic r²SCAN+rVV10 modes and Allen–Feldman diffusivities of our DFT code, with the cells pooled. A participation ratio is 1 where all atoms share a mode's energy equally.", "known_error": "They weren't checked against measurements. In four cells of various glasses, VASP's wavenumbers agreed within about 5 cm⁻¹ (root mean square). So small a cell describes the lowest band poorly, and overstates a localised mode's participation ratio.", "columns": ["per cent of the modes", "their mean diffusivity in mm²/s", "per cent of the conductivity at 300 K", "their mean participation ratio at Γ", "per cent of the infrared intensity at Γ, by the Born charges of every cell"], "by_wavenumber_per_cm": {"0 to 50": [1.7, 0.805, 6.3, 0.16, 0.1], "50 to 100": [9.9, 0.416, 18.7, 0.28, 1.3], "100 to 150": [12.6, 0.365, 20.7, 0.33, 1.8], "150 to 200": [9.6, 0.34, 14.3, 0.37, 3.4], "200 to 250": [7.7, 0.278, 9.0, 0.38, 3.9], "250 to 300": [6.7, 0.212, 5.7, 0.35, 5.6], "300 to 350": [6.2, 0.191, 4.4, 0.32, 7.9], "350 to 400": [6.4, 0.183, 4.2, 0.29, 9.5], "400 to 450": [5.9, 0.194, 3.8, 0.26, 12.2], "450 to 500": [6.1, 0.208, 3.9, 0.24, 11.4], "500 to 550": [5.5, 0.193, 3.0, 0.22, 8.0], "550 to 600": [5.4, 0.17, 2.3, 0.19, 7.4], "600 to 650": [4.4, 0.156, 1.6, 0.15, 6.1], "650 to 700": [3.9, 0.117, 0.9, 0.13, 4.8], "700 to 750": [2.9, 0.109, 0.6, 0.1, 5.7], "750 to 800": [2.5, 0.092, 0.4, 0.08, 4.6], "800 to 850": [1.5, 0.081, 0.2, 0.05, 3.4], "850 to 900": [0.9, 0.06, 0.1, 0.04, 2.3], "900 to 950": [0.1, 0.027, 0.0, 0.03, 0.3], "950 to 1000": [0.1, 0.008, 0.0, 0.02, 0.2]}}, "dielectric_response": {"method": "Perturbation theory in r²SCAN+rVV10 by our DFT code, on a shifted 2×2×2 mesh, with the ions' part from the harmonic modes at Γ. One soft mode can dominate that part in a cell, so these are medians over every cell.", "known_error": "These weren't themselves checked against measurements. In 356 oxide cells both constants were a median 2% above those of a method in VASP, whose static constant erred by about 25% against measured oxides. That one was 1.6 to 1.8 times too high for five of nine films with much La or Zr, and only 0.4 to 0.6 of the four highest measured constants, those of Nb₂O₅, SrTa₂O₆, LaLuO₃ and a bismuth borate.", "electronic_dielectric_constant": 3.75, "static_dielectric_constant": 11.6, "mean_born_charges_e": {"Al": 2.65, "O": -1.98, "Sn": 3.83, "Zn": 2.07}}, "notes_on_the_results": {"remarks": ["2 of the 6 melts showed Bragg peaks at first, and ended amorphous only when cooled again, faster."]}, "run_times": ["r²SCAN+rVV10 relaxation, perturbation theory with a field and Allen–Feldman sums in our DFT code, 6 runs (95 to 104 atoms): 405 to 717 s each on 16 vCPUs (AMD EPYC)."]}